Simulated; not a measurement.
{"formula": "CaPdSi", "space_group": "P2_1/c", "property": "dilute substitutional solute", "of": {"solute": "C", "on_the_site_of": "Si"}, "method": {"name": "r²SCAN supercell, relaxed in a fixed cell and corrected for its strain", "program": "dft", "known_error": "In pure non-magnetic metals, plain r²SCAN missed 22 measured heats of solution by 0.13 eV on average and up to 0.5, 32 changes of volume by 0.6 Å³ and up to 3.8, with transition metals' the worst, and 18 bindings with a vacancy by 0.07 eV and up to 0.2, and all three heats at saturation were 0.3 to 0.7 eV too high; no compound was checked."}, "notes": ["One atom of C took the place of one of Si in a supercell of 48 atoms that repeats every 9.7 Å, and the atoms were relaxed in the fixed cell."], "caution": "The crystal's structure or ground state is in some doubt; see the notes after the results.", "structure": {"cell": {"a": 5.883, "b": 5.752, "c": 7.767, "beta": 116.54}, "sites": [["Ca", "4e", 0.2038, 0.1284, 0.3845], ["Pd", "4e", 0.3862, 0.6121, 0.3119], ["Si", "4e", 0.2184, 0.6191, 0.5464]], "relaxed_in": "r²SCAN", "starting_structure": "a calculated one from the Materials Project"}, "values": {"replaces": "Si", "heat_of_solution_from_its_element_eV": 2.54, "chemical_potential_of_the_replaced_atom_for_that_heat_from_its_element_eV": -0.62, "heat_of_solution_at_saturation_eV": 2.6, "change_of_volume_Å3_per_solute_atom": -3.7}, "ground_state": {"method": "r²SCAN", "program": "dft", "energy_above_hull_meV_per_atom": 7, "magnetic_order": "none"}, "notes_on_the_results": {"notes": ["Its heat of solution on Si is 2.54 eV, counted from graphite (space group P6_3/mmc). That is for the growth of the host that favours the solute most, with a chemical potential, counted from the element at 0 K, of −0.62 eV for Si, in equilibrium with solid Ca₂PdSi₃ (structure by analogy), solid Ca₅Pd₆Si₆ (structure by analogy) and solid Ca₄Pd₄Si₃ from the Materials Project. At saturation the heat on Si is 2.60 eV, with chemical potentials, counted from the elements at 0 K, of −0.06 eV for C and −0.62 eV for Si, in equilibrium with solid Ca₂PdSi₃ (structure by analogy), solid Ca₅Pd₆Si₆ (structure by analogy), solid Ca₄Pd₄Si₃ from the Materials Project and solid Ca₂PdSiC₆ from our own calculations. That heat depends on how stable solid Ca₂PdSi₃, solid Ca₅Pd₆Si₆ and solid Ca₂PdSiC₆ really are, for which only a predicted structure was used. The higher the heat at saturation, the less dissolves there. The other elements' sites weren't calculated, and may be cheaper.", "Relaxing moves the nearest atoms: 3 Pd by 0.10 Å inwards on average; 1 Si by 0.33 Å outwards. The C ends 0.65 Å off the site, and as nearest neighbours has 3 Pd at 2.01 to 2.12 Å. By the cell's stress and the host's bulk modulus, each atom of C would shrink the crystal by 3.7 Å³, or 19% of a mean atom's volume. This state has no moments, and no run started with one on the solute.", "No site between the atoms was calculated, and C usually prefers one in a metal. The cell was relaxed again after the C had been pushed 0.3 Å off its place, so that no symmetry could hold it. That gained no more than 0.02 eV. A lower form may still have been missed. Zero-point motion and the entropy of vibrations are left out.", "The remaining notes are on the crystal's structure and ground state.", "Learned potentials relaxed some other structures of this formula and put them higher, and DFT didn't calculate them, so one may still be lower."]}, "run_times": {"this_property": ["Choice of a supercell: 4 s on 16 vCPUs (AMD EPYC).", "r²SCAN single point, 5 runs: from 15 s (12 atoms, 576 k-points) to 2.6 min (48 atoms, 144 k-points) on 16 vCPUs, summing to 4.6 min.", "r²SCAN relaxation in a fixed cell, 3 runs (48 atoms, 18 k-points): from 35 s (5 steps) to 58 s (8 steps) on 16 vCPUs (AMD EPYC), summing to 2.4 min.", "Together these used 1.9 vCPU-hours.", "Its runs, timed or not, include those on the perfect crystal, but not any shared ones behind its elements' energies and its competing phases."]}}